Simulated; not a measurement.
{"formula": "CsFeIrO6", "space_group": "P312", "property": "Mössbauer parameters", "of": {"nucleus": "193Ir"}, "method": {"name": "r²SCAN", "program": "dft", "known_error": "These runs use the DFT code's usual PAW data, as the ground state did."}, "notes": ["The hyperfine field rests on the calculated magnetic order, leaves out its orbital and dipolar parts, which can be as large, and isn't given as a value. It has hardly been tested at this nucleus, and may be several times off.", "Spin–orbit coupling is left out, which can move the gradients at and beside Ir. In our tests it moved some heavy elements' by next to nothing, and Bi's in Bi₂Se₃ by over half.", "The gradients are those of the magnetic state, whose order, uneven filling of the orbitals or slight distortion can give a site a gradient or an asymmetry that the structure's symmetry forbids.", "The gradient at Ir depends on how its open d shell is filled, which spin–orbit coupling, left out here, can change. In our tests on four salts of Fe with nearly degenerate d orbitals, the splittings were mostly 1.6 to 3 times too large.", "The remaining notes are on the crystal's structure and ground state.", "r²SCAN+U can choose the wrong magnetic order, or give one to a crystal that really has none."], "caution": "The crystal's structure or ground state is in some doubt; see the notes after the results.", "structure": {"cell": {"a": 5.264, "c": 6.471}, "sites": [["Cs", "1a", 0, 0, 0], ["Fe", "1d", "1/3", "2/3", 0.5], ["Ir", "1f", "2/3", "1/3", 0.5], ["O", "6l", 0.426, 0.0159, 0.6707]], "relaxed_in": "r²SCAN+U (U = 2.5 eV on Fe)", "starting_structure": "a calculated one from the Alexandria database"}, "values": {"sites": {"Ir": {"isomer_shift_mm_per_s": 1.76, "quadrupole_splitting_mm_per_s": -7.02, "Vzz_1e21_V_per_m2": -45.5, "asymmetry": 0, "Vzz_axis": "along c", "contact_hyperfine_field_T": null}}}, "ground_state": {"method": "r²SCAN+U", "program": "dft", "energy_above_hull_meV_per_atom": 141, "magnetic_order": "antiferromagnetic", "kind_of_order_is_decided_in_this_method": false}, "notes_on_the_results": {"notes": ["The parameters are for atoms at rest. Velocities are for the γ ray of 73 keV. They are calculated without the U, on the structure and in the magnetic order that r²SCAN+U gave. The splitting has the sign of eQVzz, for the ground level's tabulated quadrupole moment Q of +751 mb (Stone, IAEA, INDC(NDS)-0833, 2021).", "At Ir the calculation gives a contact hyperfine field of size 46.7 T.", "By Löwdin's projections in the DFT code, Ir's d orbitals hold 6.45 electrons, and dxy + dx²−y² − (dxz + dyz)/2 − dz² is −0.24, with z along the axis of Vzz. These counts move charge from anions to cations, so they compare only between sites with like neighbours, and to about 0.03 electron. A positive imbalance makes Vzz more positive, but uneven p orbitals, which aren't counted, often outweigh it.", "The isomer shift is against Ir metal, from the density at the nucleus by a straight line that is fitted to the measured shifts of 7 sites. So few sites make the known error itself unsure, and five of them are complex ions, which we calculated in salts of our own choice.", "The remaining notes are on the crystal's structure and ground state.", "The magnetic order is undecided, since the lowest states are too close to rank with confidence.", "The electrons with a U may settle in several states, and this is the lowest that a search found in this cell.", "The crystal comes out as a metal with its U, which suits insulators: a U favours moments, and an order of charges or orbitals that would open a gap can be missed.", "We don't give the band gap with spin–orbit coupling, which is in doubt."]}, "run_times": {"this_property": ["r²SCAN single point with electric field gradients (18 atoms, 720 k-points, spin-polarised): 34 s on 16 vCPUs (Intel Xeon).", "r²SCAN single point with electric field gradients on a coarser k-mesh as a check (18 atoms, 324 k-points, spin-polarised): 95 s on 4 vCPUs (Intel Xeon).", "r²SCAN single point (18 atoms, 48 k-points, spin-polarised): 2.1 min on 4 vCPUs (Intel Xeon).", "r²SCAN single point, 2 runs (18 atoms, 324 k-points, spin-polarised): 90 s to 2.1 min each on 16 vCPUs (Intel Xeon).", "Together these used 81 vCPU-minutes."]}}